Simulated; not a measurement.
{"formula": "Zr10CrSb4As", "space_group": "I422", "property": "electric field gradients and quadrupole couplings", "method": {"name": "r²SCAN", "program": "dft", "known_error": "In our tests on 74 crystals, none a known magnet or with a U, 83 quadrupole couplings lay typically 10% from the measured ones, but small ones can be far off, and in four salts with nearly degenerate d orbitals Fe's Mössbauer splittings were mostly 1.6 to 3 times too large."}, "notes": ["The gradients are for atoms at rest. Vzz is the tensor's principal value of largest size. A coupling is the size of eQVzz/h, for the isotope's tabulated quadrupole moment Q (Stone, IAEA, INDC(NDS)-0833, 2021). A site's number counts its element's sites in the structure's order.", "Spin–orbit coupling is left out, which can move the gradients at and beside Sb. In our tests it moved some heavy elements' by next to nothing, and Bi's in Bi₂Se₃ by over half.", "At Zr1, Zr2, Cr and Sb, a coarser mesh of k-points may change the gradient by up to a quarter, or by 0.04 × 10²¹ V/m² where it is small.", "The gradients are those of the magnetic state, whose order, uneven filling of the orbitals or slight distortion can give a site a gradient or an asymmetry that the structure's symmetry forbids. Where it makes a site's atoms differ, the largest is given. An NQR line leaves out the hyperfine field of that order, which would split it.", "The remaining notes are on the crystal's structure and ground state.", "r²SCAN puts the magnetic metals Cr, Fe and Co too low in energy beside many of their compounds, so one that has been made can seem unstable, most of all where that element is among its competing phases.", "r²SCAN can give a metal moments that are too large, or that the real one lacks, and can choose the wrong order."], "caution": "Some of these results are doubtful; see the notes after them.", "structure": {"cell": {"a": 11.122, "c": 5.515}, "sites": [["Zr", "4c", 0, 0.5, 0], ["Zr", "16k", 0.0757, 0.2113, 0.7532], ["Cr", "2a", 0, 0, 0], ["Sb", "8j", 0.3367, 0.8367, 0.25], ["As", "2b", 0, 0, 0.5]], "relaxed_in": "r²SCAN", "starting_structure": "a calculated one, made by putting other elements into a structure from the Materials Project or the Crystallography Open Database and relaxing it with the learned potential PET-OMat"}, "values": {"sites": {"Zr1": {"Vzz_1e21_V_per_m2": 6.12, "asymmetry": 0.15, "isotope": "91Zr", "quadrupole_coupling_size_MHz": 26.0, "highest_NQR_line_MHz": 7.78}, "Zr2": {"Vzz_1e21_V_per_m2": -4.04, "asymmetry": 0.31, "isotope": "91Zr", "quadrupole_coupling_size_MHz": 17.2, "highest_NQR_line_MHz": 5.06}, "Cr": {"Vzz_1e21_V_per_m2": 5.02, "asymmetry": 0.0, "isotope": "53Cr", "quadrupole_coupling_size_MHz": 18.2, "highest_NQR_line_MHz": 9.1}, "Sb": {"Vzz_1e21_V_per_m2": 12.0, "asymmetry": 0.98, "isotope": "121Sb", "quadrupole_coupling_size_MHz": 157, "highest_NQR_line_MHz": 41.7}, "As": {"Vzz_1e21_V_per_m2": 3.79, "asymmetry": 0.0, "Vzz_axis": "along c (towards a neighbouring Cr)", "isotope": "75As", "quadrupole_coupling_size_MHz": 28.5, "highest_NQR_line_MHz": 14.3}}}, "ground_state": {"method": "r²SCAN", "program": "dft", "energy_above_hull_meV_per_atom": 31, "magnetic_order": "antiferromagnetic"}, "notes_on_the_results": {"notes": ["By Löwdin's projections, As's p orbital along the axis of Vzz holds 1.25 electrons, and the two across it 1.28 each on average. These counts move charge from anions to cations, so they compare only between sites with like neighbours, and to about 0.03 electron. In our tests an imbalance of under 0.2 electron followed the gradient poorly.", "Where the asymmetry is near 1, Vzz's sign and axis say little."]}, "run_times": {"this_property": ["r²SCAN single point with electric field gradients, 2 runs (32 atoms, spin-polarised): 3.4 min (80 k-points) and 5.0 min (160 k-points) on 16 vCPUs (AMD EPYC).", "r²SCAN single point (32 atoms, 160 k-points, spin-polarised): 6.0 min on 16 vCPUs (AMD EPYC).", "Together these used 3.8 vCPU-hours."]}}